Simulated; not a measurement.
{"formula": "Cu2SnS3", "space_group": "Cmc2_1", "property": "lattice thermal conductivity", "of": {"temperature_K": 600}, "method": {"name": "the phonons' Boltzmann equation with three-phonon, four-phonon and isotope scattering but none by electrons, and wave-like tunnelling between branches, on forces from r²SCAN", "program": "The DFT code, phono3py 4.13 and FourPhonon 1.3, with our own scripts for the force constants", "known_error": "In our tests near 300 K, some in PBEsol, crystals that were too anharmonic for this method or had imaginary modes came out at 0.3 to 4 times the measured value."}, "notes": ["The crystal is taken as perfectly ordered, and any mixing of its elements on one kind of site, as in a solid solution, would usually lower the conductivity, and greatly if their masses differ widely.", "In r²SCAN the crystal has no gap, or one of under 0.1 eV. Heat that electrons carry, which is most of a good metal's, is left out, and so is their scattering of phonons. In our test, InAs, InSb and black phosphorus, whose calculated gaps are under 0.1 eV, came within 13% of their measured conductivities. Cu, TiC and θ-TaN came within 15% of the lattice's part in published calculations that have that scattering, but W was 4 times as high. Al was about 2 to 3.5 times as high as published even without it. TiN, HfN, TaC and NbC, which were checked for their high values, were 4 to 9 times as high as published lattice parts.", "An element's sites are numbered in the order in which the structure lists them.", "The supercells' electrons are smeared by 0.2 eV, which weakens any anomaly that comes from the Fermi surface.", "Wavevectors q are in the reciprocal axes of the conventional cell.", "The values leave out spin–orbit coupling.", "The remaining notes are on the crystal's structure and ground state.", "r²SCAN puts Cu's and Ag's filled d levels too high, so such a compound's gap is typically 0.6 to 1.1 eV too narrow, and can close."], "caution": "Some of these results are doubtful; see the notes after them.", "values": {"conductivity_W_per_m_K": null}, "structure": {"cell": {"a": 11.439, "b": 6.619, "c": 6.339}, "sites": [["Cu", "8b", 0.1693, 0.1645, 0], ["Sn", "4a", 0, 0.3158, 0.4817], ["S", "4a", 0, 0.3175, 0.8789], ["S", "8b", 0.1766, 0.1564, 0.3612]], "relaxed_in": "r²SCAN", "starting_structure": "a calculated one from the Alexandria database"}, "ground_state": {"method": "r²SCAN", "program": "dft", "energy_above_hull_meV_per_atom": 30, "magnetic_order": "none"}, "notes_on_the_results": {"notes": ["The conductivity isn't settled, since in displacements as large as thermal motion's at 600 K the cubic forces are 33.8% of the harmonic ones, and we trust force constants of the lattice at rest only up to 30%. Its phonons' widths are on average 6.6% of their frequencies. The fitted force constants give no imaginary phonon.", "The solution itself came to 3.03 W/(m K), as a mean over directions. That and the figures below may be far off, and count as no values. In our tests, crystals that were too anharmonic mostly came out at 0.4 to 0.9 times their measured conductivities, but CuI at 4 times. The force constants were fitted to the forces in 118 randomly displaced supercells, without the long-range forces of Born charges, which need a gap.", "By direction, the solution came to 3.00 W/(m K) along a, 2.89 along b and 3.21 along c.", "The heat capacity is 2.03 MJ/(m³ K). In displacements as large as classical thermal motion's, the cubic forces are 34% of the harmonic ones. The strongest bonds set that figure, which says little of a loosely held atom. Over all the modes, most of which carry little heat, the phonons' widths are on average 6.6% of their frequencies, and would be 2.9% without four-phonon scattering. Four-phonon collisions make 31% of the scattering of those that carry the heat.", "Half of the heat is carried by phonons below 36 cm⁻¹, and nine tenths below 75, in a spectrum that reaches 365 and whose widest gap runs from 146 to 229. Half is carried by free paths of over 65 nm, in modes that hold 0.43% of the heat capacity. Half is carried by phonons that are faster than 2.2 km/s, and half by those that live longer than 25 ps. These medians follow whichever modes still carry the heat, so more scattering can raise them.", "By frequency, 37% of the heat is carried below 30 cm⁻¹, and from there, in steps of 10 cm⁻¹, the shares are 26, 13, 7, 6, 3, 3 and 2%, with 4% above 100. By branch, counted from the lowest at each wavevector, the first 6 carry 32, 31, 22, 2, 2 and 1%, and the other 30 together 10%.", "These are the 8 modes with the largest shares of the heat on this mesh of 810 wavevectors, each with its number of equivalent wavevectors, its frequency, speed and lifetime, and their joint share: branch 3 at q = (0, 0, 1/9), ×2, 31 cm⁻¹, 5.3 km/s, 50 ps, 3.9%; branch 3 at q = (0, 1/9, 0), ×2, 27 cm⁻¹, 4.8 km/s, 54 ps, 3.3%; branch 3 at q = (1/5, 0, 0), ×2, 29 cm⁻¹, 4.8 km/s, 42 ps, 2.7%; branch 3 at q = (0, 1/9, 1/9), ×4, 39 cm⁻¹, 4.7 km/s, 25 ps, 2.6%; branch 2 at q = (1/5, 1/9, 1/9), ×8, 27 cm⁻¹, 2.6 km/s, 40 ps, 2.4%; branch 3 at q = (1/5, 0, 1/9), ×4, 39 cm⁻¹, 4.6 km/s, 23 ps, 2.3%; branch 1 at q = (1/5, 1/9, 1/9), ×8, 23 cm⁻¹, 2.3 km/s, 49 ps, 2.2%; branch 2 at q = (0, 1/9, 1/9), ×4, 22 cm⁻¹, 2.7 km/s, 57 ps, 2.0%. The modes nearest Γ also stand for the longer waves that the mesh misses, so their shares, and those of the lowest frequencies, depend on the mesh. The four-phonon rates are sampled at random, so the lifetime and share of a mode that is scattered mostly that way can be far off.", "It would be 47% higher without four-phonon scattering, the same with one isotope of each element, and the same by relaxation times, which treat every collision as resisting the flow. Tunnelling between modes gives 7% of it, or 0.21 W/(m K), which is left out of the shares of the heat above. Our own correction for the longest sound waves, which phono3py's mesh samples poorly, gives 15% of the conductivity. In grains of 100 nm, whose walls scatter every phonon, it is 1.86 W/(m K), or 61% as much. That includes 0.22 W/(m K) of tunnelling, which was calculated again with the walls' scattering added to the modes' widths. Of the heat in those grains, tunnelling aside, half is carried below 45 cm⁻¹ and nine tenths below 87, and the lowest three branches carry 74%. With tunnelling, the conductivity within such a grain is 1.87 W/(m K) along a, 1.73 along b and 1.98 along c. Tunnelling isn't calculated again for the mean values without four-phonon scattering and with one isotope of each element, but is held at 0.21 W/(m K).", "By the fitted force constants, the lowest optical mode at Γ is 53 cm⁻¹, moving the atoms mostly along a, with 43% of its kinetic energy on Cu, 35% on Sn and 22% on S (15% on S2); and the lowest mode of the waves that double the cell, at q = (0, 0, 1/2), is 45 cm⁻¹, moving the atoms mostly along a, with 43% of its kinetic energy on Cu, 33% on Sn and 24% on S (17% on S2). A mode can be low because its atoms are heavy, so these shares needn't show which atom is held most loosely.", "At 600 K its phonons are strongly damped. Heat then also shifts their frequencies, which is left out, and can change the value by a third or more.", "A separate calculation of its harmonic spectrum, by frozen waves, found no imaginary mode at its own wavevectors.", "The remaining notes are on the crystal's structure and ground state.", "Another structure of this formula, a measured one (COD 7246217) in space group Cc, lies 10 meV per atom below the crystal."]}, "run_times": {"this_property": ["Drawing of randomly displaced supercells: 2 s on 4 vCPUs (AMD EPYC).", "r²SCAN single point, 122 runs: from 11 s (36 atoms, 3×3×3 k-mesh) to 3.8 min (60 atoms, 72 k-points) on 16 vCPUs, summing to 86 min.", "phono3py and FourPhonon, phonon Boltzmann transport with three-phonon scattering and randomly sampled four-phonon processes, after a fit of force constants to given forces (12 atoms, 810 three-phonon q-points): 3.8 min on 16 vCPUs (AMD EPYC).", "Together these used 24 vCPU-hours."]}}